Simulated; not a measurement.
{"property": "formation energy and charge levels of a defect in a 2D semiconductor or insulator", "host": "monolayer MoS₂ (2H)", "formula": "MoS2", "defect": "Sn on a site of Mo", "symbol": "Sn_Mo", "series": ["Atoms on a site of Mo, in monolayer MoS₂, with what is put in changing", "Monolayers with Sn on the site of a cation, with the host changing", "Sn_Mo in monolayer MoS₂, with the biaxial strain changing"], "method": "Plane-wave PAW DFT in our DFT code, on a free-standing monolayer that repeats only in its plane, with no symmetry and no vibrations. r²SCAN+rVV10 made 63 rough relaxations in a cell of 48 sites at one k-point, from different sites, remade bonds, random moves and net spins, and from the lowest neutral shapes among 120 relaxations in the learned potential PET-MAD and in another. r²SCAN+rVV10 relaxed the lowest few at each charge in the main cell of 108 sites at Γ, and HSE06, which has no dispersion here, relaxed the lowest few of those, and each charge's shape at the next. r²SCAN+rVV10 also tried HSE06's lowest. rev-vdW-DF2 relaxed only r²SCAN+rVV10's lowest, or failing that HSE06's. Each of these three functionals has its own lattice, which is held. Forces were brought under 0.025 eV/Å. The charges from −2 to +2 were tried. The screened hybrid is a single point on HSE06's structure. It is r²SCAN with a share of exact exchange that follows the sheet's calculated screening, from 6% at short range to 100% at long range. Spin–orbit coupling is only in the values that name it, which are single points with any moment along the normal. Each listed charge's lowest state in the main cell was tested by our DFT code's search for lower electronic states. A charged cell is corrected to a lone defect by our own form of the dielectric-slab correction (after Komsa and others, Phys. Rev. X 4, 031044), with r²SCAN+rVV10's static polarisabilities and the far atoms' potentials. The large cell has 243 sites.", "lab_check_and_known_error": "This kind missed its lab check for levels, sites and ionisation energies, and passed it for the type of doping. The levels were measured by tunnelling in Mo and W dichalcogenides on substrates, while these sheets are free, and are themselves uncertain by 0.1 to 0.35 eV. With spin–orbit shifts added, HSE06's one-electron levels missed 21 measured depths by 0.30 eV on average (14% of the gap, against a mark of 10%), mostly by being shallower, and ordered 87% of clearly different pairs rightly. Its charge transition levels missed 12 by 0.29 eV (15%), the screened hybrid's by 0.27 (14%), and both ordered only 55% rightly. HSE06 had the measured type of doping in 24 of 26 cases, and the site, shape or spin in 10 of 14, some of them measured on thicker crystals, and two hosts' ionisation energies missed by 3% on average. Before doubtful measurements were set aside those were 25 of 29, 10 of 15 and, for three hosts, 6%. No formation energy was checked against a measurement. In r²SCAN+rVV10, and mostly in Mo and W dichalcogenides, a cell about twice as large moved formation energies and levels by 0.02 eV on average (under 1% of the mean energy or gap), though a shallow carrier's can move by 0.2. In that functional VASP repeated 49 formation energies to 0.02 eV on average (0.7% of their mean size), and 99 levels to under 0.01 eV (0.3% of the gap). In 59 cases from across this kind, a search with three times the starts found an HSE06 state that was over 0.1 eV lower (4% of a typical gap) at 10 of 195 charges, by up to 0.85 eV, though at none in a Mo or W dichalcogenide.", "definitions": "A defect counts as named while its guests stay near their sites and no other atom leaves its own by most of a bond. Other defects of the same atoms, such as swaps, weren't searched in full. Charge transition levels are thermodynamic, between the lowest shapes and spins found at each charge, and include the weakly screened energy of charging a sheet in vacuum. Of the band gaps, only the screened hybrid's and G₀W₀'s have that energy too, so a level just beyond another method's edge (a negative depth) can be inside a free sheet's gap. The screened hybrid's depths can be a few tenths of an eV too large, as its gap is mostly wider than G₀W₀'s and lacks spin–orbit coupling. A substrate or a dielectric would narrow the gap, and make donors and acceptors shallower. A carrier spreads over the cell if its mean weight on the outer half of the atoms is over 60% of that on all. A charge that is only such a carrier isn't counted, and a method that doesn't hold a charge has no value for its levels. A defect that is positive at mid-gap acts as a donor, and one that is negative as an acceptor, while a neutral one may still be a deep trap. There two charges are given where a level lies within 0.1 eV, and a neutral defect's spread carrier counts as given up. The screening length is 2π times the in-plane polarisability. One-electron levels are Kohn–Sham eigenvalues above that method's valence band, aligned by the far atoms with no charge correction. They're among the ten bands on either side of the last filled one, less those that spread over the cell. Without spin or spin–orbit coupling each holds two electrons. HSE06's solid reservoirs have r²SCAN+rVV10's cells, which are scaled to its own minimum unless they hold layers, chains or molecules. In a limit that is rich in one of the host's elements, the monolayer sets the other's, and no further compound is considered. A method in which the monolayer is unstable against its elements has no such limits. Heights count from the bent sheet, and nearest atoms are in Å from the defect's middle, with z along the normal. Moments are Hirshfeld's. A small v is a vacancy.", "notes": ["Sn_Mo(+1) has another spin within 0.05 eV in HSE06, so its spin is undecided.", "Sn_Mo(0) has another spin within 0.05 eV in HSE06, so its spin is undecided.", "In r²SCAN+rVV10 the level to the charge +2 lies well inside the valence band, and isn't listed.", "In HSE06 the charge -2 is stable over less than 0.15 eV, which is within the method's error."], "host_values": {"lattice_constants_Å": {"HSE06": [3.15], "r²SCAN+rVV10": [3.172], "rev-vdW-DF2": [3.17]}, "bonds_in_HSE06_Å": {"Mo–S": [2.39]}, "band_gap_eV": {"HSE06": 2.22, "screened hybrid": 2.75, "r²SCAN+rVV10": 1.77, "rev-vdW-DF2": 1.73, "r²SCAN+rVV10 with spin–orbit coupling": 1.73, "G₀W₀ from r²SCAN, on HSE06's structure": 2.49}, "valence_band_from_the_vacuum_eV": {"HSE06": -6.38, "screened hybrid": -6.66, "r²SCAN+rVV10": -6.16, "rev-vdW-DF2": -6.16, "r²SCAN+rVV10 with spin–orbit coupling": -6.12}, "static_screening_length_in_r²SCAN+rVV10_Å": 42.2, "formation_energy_eV_per_formula_unit": {"HSE06": -2.92, "r²SCAN+rVV10": -2.78, "rev-vdW-DF2": -2.68}}, "formation_energy_when_neutral_eV": {"from α-Sn and bcc Mo": {"HSE06": 5.69, "r²SCAN+rVV10": 5.26, "rev-vdW-DF2": 5.36, "r²SCAN+rVV10 in the large cell": 5.25}, "on the two limits": "They are lower bounds, since a guest's own compounds with the host's elements may form first, which can raise them by several eV.", "Mo-rich, with Sn from α-Sn": {"HSE06": 5.69, "r²SCAN+rVV10": 5.26, "rev-vdW-DF2": 5.36}, "S-rich, with Sn from α-Sn": {"HSE06": 2.77, "r²SCAN+rVV10": 2.49, "rev-vdW-DF2": 2.69}}, "charge_with_the_Fermi_level_at_mid_gap": {"HSE06": "0", "screened hybrid": "0", "r²SCAN+rVV10": "0", "rev-vdW-DF2": "0 or -1"}, "charges_stable_within_the_gap": {"HSE06": [1, 0, -1, -2], "screened hybrid": [1, 0, -1, -2]}, "charge_transition_levels": [{"transition": "(+1/0)", "from_the_vacuum_eV": {"HSE06": -5.99, "screened hybrid": -5.98, "r²SCAN+rVV10": -6.0, "rev-vdW-DF2": -6.08, "r²SCAN+rVV10 with spin–orbit coupling": -5.99, "r²SCAN+rVV10 in the large cell": -6.01}, "above_the_valence_band_eV": {"HSE06": 0.39, "screened hybrid": 0.68, "r²SCAN+rVV10": 0.16, "rev-vdW-DF2": 0.08, "r²SCAN+rVV10 with spin–orbit coupling": 0.13, "r²SCAN+rVV10 in the large cell": 0.15}, "below_the_conduction_band_eV": {"HSE06": 1.83, "screened hybrid": 2.08, "r²SCAN+rVV10": 1.6, "rev-vdW-DF2": 1.64, "r²SCAN+rVV10 with spin–orbit coupling": 1.6, "r²SCAN+rVV10 in the large cell": 1.62}}, {"transition": "(0/-1)", "from_the_vacuum_eV": {"HSE06": -5.12, "screened hybrid": -5.12, "r²SCAN+rVV10": -5.14, "rev-vdW-DF2": -5.21, "r²SCAN+rVV10 with spin–orbit coupling": -5.13, "r²SCAN+rVV10 in the large cell": -5.15}, "above_the_valence_band_eV": {"HSE06": 1.25, "screened hybrid": 1.54, "r²SCAN+rVV10": 1.02, "rev-vdW-DF2": 0.95, "r²SCAN+rVV10 with spin–orbit coupling": 0.99, "r²SCAN+rVV10 in the large cell": 1.01}, "below_the_conduction_band_eV": {"HSE06": 0.97, "screened hybrid": 1.21, "r²SCAN+rVV10": 0.75, "rev-vdW-DF2": 0.78, "r²SCAN+rVV10 with spin–orbit coupling": 0.74, "r²SCAN+rVV10 in the large cell": 0.76}}, {"transition": "(-1/-2)", "from_the_vacuum_eV": {"HSE06": -4.28, "screened hybrid": -4.27, "r²SCAN+rVV10": -4.3, "rev-vdW-DF2": -4.37, "r²SCAN+rVV10 with spin–orbit coupling": -4.3, "r²SCAN+rVV10 in the large cell": -4.32}, "above_the_valence_band_eV": {"HSE06": 2.1, "screened hybrid": 2.39, "r²SCAN+rVV10": 1.86, "rev-vdW-DF2": 1.79, "r²SCAN+rVV10 with spin–orbit coupling": 1.83, "r²SCAN+rVV10 in the large cell": 1.84}, "below_the_conduction_band_eV": {"HSE06": 0.13, "screened hybrid": 0.37, "r²SCAN+rVV10": -0.09, "rev-vdW-DF2": -0.07, "r²SCAN+rVV10 with spin–orbit coupling": -0.1, "r²SCAN+rVV10 in the large cell": -0.07}}], "agreement_of_the_methods": "HSE06, r²SCAN+rVV10 and rev-vdW-DF2 agree on the sign of the formation energy from the elements, and span 0.43 eV, or 8% of the largest. HSE06, screened hybrid, r²SCAN+rVV10 and rev-vdW-DF2 agree on its charge at mid-gap, though a level lies close to there. From the vacuum, the 4 functionals' (+1/0) levels span 0.10 eV, or 5% of HSE06's gap. From the vacuum, the 4 functionals' (0/-1) levels span 0.09 eV, or 4% of HSE06's gap. From the vacuum, the 4 functionals' (-1/-2) levels span 0.10 eV, or 5% of HSE06's gap.", "states": [{"charge": 1, "method": "HSE06", "net_spin_μB": 3, "structure": "One Sn lies on a site of Mo, with 6 S at 2.53 Å and 6 Mo at 3.28 Å.", "largest_moments_μB": ["Mo 0.40", "Mo 0.40", "Mo 0.40", "Mo 0.40", "Mo 0.40", "Mo 0.40", "Sn 0.11"], "Bader_charges_e": ["Sn +1.62"], "one_electron_levels_in_the_gap_eV": {"HSE06": ["1.79: up, empty, 74% on Mo, 26% on S", "2.15: up, empty, 47% on S, 44% on Mo, 9% on Sn", "1.04 (×2): down, empty, 62% on Mo, 34% on S", "1.20: down, empty, 70% on Mo, 25% on S, 6% on Sn"], "r²SCAN+rVV10 with spin–orbit coupling": ["0.06: filled", "0.53: empty", "0.58: empty", "0.67: empty", "1.36: empty", "1.63: empty"]}, "charge_correction_eV": 0.75, "nearest_atoms": ["Sn 0.00 0.00 0.00", "S 1.72 -0.99 1.57", "S 0.00 1.98 1.57", "S 0.00 1.98 -1.57", "S 1.72 -0.99 -1.57", "S -1.71 -0.99 -1.57", "S -1.71 -0.99 1.57", "Mo 3.28 -0.03 0.00", "Mo -3.27 -0.03 0.00", "Mo -1.61 2.85 0.00", "Mo 1.66 -2.82 0.00", "Mo 1.62 2.85 0.00", "Mo -1.66 -2.82 0.00"], "next_states_found": [{"higher_by_eV": {"HSE06": 0.02}, "net_spin_μB": 1, "structure": "One Sn lies on a site of Mo, with 6 S at 2.53 Å and 6 Mo at 3.27 Å. Its moments are opposed (a broken-symmetry state), so this isn't a true gap between multiplets."}]}, {"charge": 0, "method": "HSE06", "net_spin_μB": 2, "structure": "One Sn lies on a site of Mo, with 6 S at 2.50 (×4) and 2.56 (×2) Å and 6 Mo at 3.22 (×2), 3.26 (×2) and 3.32 (×2) Å.", "largest_moments_μB": ["Mo 0.43", "Mo 0.43", "Mo 0.37", "Mo 0.37", "Sn 0.08", "Mo 0.05", "Mo 0.05"], "Bader_charges_e": ["Sn +1.65"], "one_electron_levels_in_the_gap_eV": {"HSE06": ["0.10: up, filled, 68% on Mo, 29% on S", "0.14: up, filled, 67% on Mo, 31% on S", "0.41: up, filled, 66% on Mo, 31% on S", "1.95: up, empty, 72% on Mo, 28% on S", "0.43: down, filled, 64% on Mo, 33% on S", "1.21: down, empty, 62% on Mo, 35% on S", "1.26: down, empty, 69% on Mo, 26% on S, 5% on Sn"], "r²SCAN+rVV10 with spin–orbit coupling": ["0.06: filled", "0.14: filled", "0.36: filled", "0.40: filled", "0.71: empty", "0.75: empty", "1.53: empty"]}, "nearest_atoms": ["Sn 0.00 0.00 0.00", "S 1.67 -1.00 1.57", "S -0.04 1.95 1.57", "S -0.04 1.95 -1.57", "S 1.67 -1.00 -1.57", "S -1.76 -1.02 1.56", "S -1.76 -1.02 -1.56", "Mo 3.22 0.01 0.00", "Mo 1.61 2.79 0.00", "Mo 1.63 -2.83 0.00", "Mo -1.63 2.83 0.00", "Mo -3.32 -0.06 0.00", "Mo -1.72 -2.85 0.00"], "next_states_found": [{"higher_by_eV": {"HSE06": 0.01}, "net_spin_μB": 0, "structure": "One Sn lies on a site of Mo, with 6 S at 2.50 (×4) and 2.56 (×2) Å and 6 Mo at 3.22 (×2), 3.27 (×2) and 3.32 (×2) Å. Its moments are opposed (a broken-symmetry state), so this isn't a true gap between multiplets."}]}, {"charge": -1, "method": "HSE06", "net_spin_μB": 1, "structure": "One Sn lies on a site of Mo, with 6 S at 2.48 (×2) and 2.53 (×4) Å and 6 Mo at 3.23 (×2), 3.28 (×2) and 3.30 (×2) Å.", "largest_moments_μB": ["Mo 0.41", "Mo 0.41", "Mo 0.06"], "Bader_charges_e": ["Sn +1.68"], "one_electron_levels_in_the_gap_eV": {"HSE06": ["0.24: up, filled, 66% on Mo, 32% on S", "0.51: up, filled, 64% on Mo, 34% on S", "0.62: up, filled, 67% on Mo, 29% on S", "2.13: up, empty, 71% on Mo, 28% on S", "0.54: down, filled, 63% on Mo, 35% on S", "0.61: down, filled, 66% on Mo, 30% on S", "1.37: down, empty, 66% on Mo, 31% on S"], "r²SCAN+rVV10 with spin–orbit coupling": ["0.22: filled", "0.49 (×2): filled", "0.58 (×2): filled", "0.86: empty", "1.69: empty"]}, "charge_correction_eV": 0.76, "nearest_atoms": ["Sn 0.00 0.00 0.00", "S 1.66 -0.96 1.57", "S 1.66 -0.96 -1.57", "S -0.01 2.00 1.56", "S -0.01 2.00 -1.56", "S -1.73 -0.99 1.56", "S -1.74 -0.99 -1.56", "Mo 1.59 -2.81 0.00", "Mo 3.23 0.03 0.00", "Mo 1.63 2.84 0.00", "Mo -1.65 -2.83 0.00", "Mo -1.61 2.88 0.00", "Mo -3.30 -0.05 0.00"]}, {"charge": -2, "method": "HSE06", "net_spin_μB": 0, "structure": "One Sn lies on a site of Mo, with 6 S at 2.51 Å and 6 Mo at 3.27 Å.", "Bader_charges_e": ["Sn +1.70"], "one_electron_levels_in_the_gap_eV": {"HSE06": ["0.68 (×2): filled, 62% on Mo, 35% on S", "0.75: filled, 70% on Mo, 26% on S"], "r²SCAN+rVV10 with spin–orbit coupling": ["0.61 (×2): filled", "0.69 (×4): filled"]}, "charge_correction_eV": 3.04, "nearest_atoms": ["Sn 0.00 0.00 0.00", "S 0.00 1.96 1.56", "S 0.00 1.96 -1.56", "S 1.70 -0.98 1.56", "S -1.70 -0.98 1.56", "S -1.70 -0.98 -1.56", "S 1.70 -0.98 -1.56", "Mo 1.63 2.83 0.00", "Mo -1.64 -2.83 0.00", "Mo 1.64 -2.83 0.00", "Mo 3.27 0.00 0.00", "Mo -3.27 -0.01 0.00", "Mo -1.63 2.84 0.00"]}], "lowest_neutral_shapes_of_the_search": [{"method": "r²SCAN+rVV10, roughly, in the small cell", "above_the_lowest_eV": 0.0, "net_spin_μB": 2, "structure": "One Sn lies on a site of Mo, with 6 S at 2.51 (×4) and 2.56 (×2) Å and 6 Mo at 3.25 (×2), 3.27 (×2) and 3.30 (×2) Å."}, {"method": "r²SCAN+rVV10, roughly, in the small cell", "above_the_lowest_eV": 2.01, "net_spin_μB": 0, "structure": "One Sn lies 0.67 Å sideways from a site of Mo, with 6 S at 2.45 (×4) and 2.65 (×2) Å and 4 Mo at 2.75 (×2) and 3.38 (×2) Å. Of the host's atoms, these have drawn together: S–S from 3.11 to 2.13 Å."}], "run_times": ["r²SCAN+rVV10 single point in our DFT code (48 atoms): 16 s on 4 vCPUs (AMD EPYC).", "r²SCAN+rVV10 rough relaxations of the search, up to eight in turn, in our DFT code, 16 runs (48 atoms): 32 to 930 s each on 4 vCPUs (AMD EPYC, Intel Xeon).", "relaxations with a learned potential, and not DFT (48 atoms): 11 s on one shared H100.", "relaxations with the learned potential PET-MAD, and not DFT (48 atoms): 71 s on 16 vCPUs (Intel Xeon).", "r²SCAN+rVV10 single point in our DFT code, 6 runs (108 atoms): 25 to 70 s each on 16 vCPUs (AMD EPYC).", "r²SCAN+rVV10 relaxation in our DFT code, 8 runs (108 atoms): 49 to 140 s each on 16 vCPUs (AMD EPYC).", "HSE06 single point in our DFT code (108 atoms): 13 s on one H200.", "HSE06 relaxation in our DFT code, 7 runs (108 atoms): 11 to 19 s each on one H200.", "HSE06 relaxation in our DFT code (108 atoms): 17 s on one H100.", "HSE06 search for a lower electronic state in our DFT code, 4 runs (108 atoms): 27 to 42 s each on one H200.", "r²SCAN+rVV10 search for a lower electronic state in our DFT code, 5 runs (108 atoms): 226 to 2,774 s each on 16 vCPUs (AMD EPYC, Intel Xeon).", "screened hybrid single point in our DFT code (108 atoms): 22 s on one H200.", "screened hybrid single point with a search for a lower electronic state in our DFT code, 4 runs (108 atoms): 38 to 83 s each on one H200.", "rev-vdW-DF2 single point in our DFT code (108 atoms): 21 s on 16 vCPUs (AMD EPYC).", "rev-vdW-DF2 relaxation with a search for a lower electronic state in our DFT code, 4 runs (108 atoms): 52 to 198 s each on 16 vCPUs (AMD EPYC).", "r²SCAN+rVV10 spin–orbit single point in our DFT code (108 atoms): 10 s on one H200.", "r²SCAN+rVV10 spin–orbit single point with a search for a lower electronic state in our DFT code, 4 runs (108 atoms): 14 to 30 s each on one H200.", "r²SCAN+rVV10 single point in our DFT code (243 atoms): 14 s on one H200.", "r²SCAN+rVV10 relaxation in our DFT code, 4 runs (243 atoms): 14 to 19 s each on one H200."]}